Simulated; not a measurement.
{"what": "Modifying a surface, as before an etch: added F, on bare 4H-SiC(11-20)", "coverage": "2 F atoms in the cell, which is 1.9 per nm², or 1 for each (1×1) cell of the unreconstructed face", "series": "The coverage changes, through 2, 4, 8, 12, 16, 20, 24 and 32 in the cell.", "method": "Plane-wave PAW DFT in our DFT code, with a smooth cutoff centred on 570 eV, a Γ-centred 3×3 mesh, a dipole correction, and Gaussian smearing of 0.02 eV, extrapolated to zero. Slabs and gases were relaxed in r²SCAN+rVV10. RPBE, rev-vdW-DF2 and HSE06 are single points on the r²SCAN+rVV10 structures and lattice, and of those only rev-vdW-DF2 has dispersion. The cell keeps the untreated lattice, so a modified layer can be strained. Energies have no zero-point, thermal or spin–orbit terms, and none is a barrier. Each slab's energy had a search for lower electronic states, spin-polarised ones included (a lighter one in HSE06). Each gas is the lowest of a few shapes, in each functional's own lowest spin, which needn't be the measured ground state.", "starting_surface": "C₅₆Si₅₆, over 107.2 Å². The slab was cut from the bulk crystal, with 7 atomic layers and a bare, relaxed back. The lowest 3 are held. The best arrangements from annealing with the learned potential PET-MAD-S were at most 0.01 eV lower in DFT.", "search": "Basin hopping with short anneals, on the learned potentials PET-MAD-XS and PET-MAD-S (1.6), which have no spin, tried 5,311 structures, with the added atoms on the surface, in its bonds and beneath it. The lowest structures with other added elements were also tried here, first on a learned potential. The surface's own atoms could move, but none was added or lost. A structure didn't count if a molecule had come off, if two like added atoms had bonded, if one lay among the held atoms, or if it stood over 6 Å above the starting top. DFT calculated 8 of them and relaxed 8, with PET-MAD-S choosing the optimiser's steps. DFT ranked them without spin, apart from the few that had a search for lower states, and then tried 5 of the others again with spin. The lowest in this cell needn't be the real surface's form, nor one that it can reach.", "known_errors": "This kind's check against measurements passed for structures, and missed for energies and levels. In r²SCAN+rVV10, 25 bond lengths of adatoms on metals, Si and Ge were off by a mean 1.3% (0.03 Å), and the commonest site was right in all 30 layers, though for I on Ni(100) the lowest structure was a rebuilt one, and not the measured overlayer. It overbound H, O, Cl and I on metals by a mean 12% of the bond to the free atom (0.41 eV in 14 cases, against a mark of 8%), and by 28% in the four with a halogen. On those 14, rev-vdW-DF2 erred by 12% and RPBE by 5%. They take the lowest calculated coverage, which can be below the measured one. In r²SCAN+rVV10, eight changes of a work function, ionisation energy or electron affinity were off by a mean 38% (0.51 eV, against a mark of 25%), and 11 of 12 measured signs were right. The largest error was 87% (2.6 eV), for O on diamond, where the search found a rebuilt layer that the real surface needn't have. No binding energy was checked on a semiconductor. Against nine measured enthalpies of reactions among main-group gases, the bare electronic energies were off by a mean 2% (0.16 eV) in r²SCAN+rVV10, 8% in RPBE, 5% in rev-vdW-DF2 and 2% in HSE06. Against four of tungsten's fluorides, which also lack spin–orbit coupling, r²SCAN+rVV10 overbound by a mean 7% (0.9 eV). Removal energies haven't been checked against measurements, and aren't etch rates. They can jump by several eV between coverages, with how well the hole heals. Of about 1,600 whose remaining atoms another calculation also reached, a fifth were over 10% lower with the rest in its lowest known form. RPBE's removal energies can be far below the others'. In one test each on Si, TiN and HfO₂, relaxing the slabs in RPBE at its own volume raised them by 1, 5 and 19% (up to 0.65 eV), which closed under a fifth of that difference. A second search, twice as hard and from another seed, ended over 0.05 eV a cell above or below the first in 3 of 78 plain overlayers, and in 33 of 76 rebuilt layers. Those 33 differed by a median 3% of the mean reaction energy (0.04 eV), and four by over 10%. On the same structures and one k-point, VASP differed from our DFT code by a mean 0.7% in both 173 reaction energies (0.01 eV) and 100 removal energies (0.03 eV).", "lowest_structure_in_r²SCAN+rVV10": "The added atoms lie on the surface, and break none of its back bonds.", "reaction_energies_eV (negative is downhill)": [{"reaction": "1/2 F₂(g) → F(surface)", "mean_from_the_starting_surface": {"r²SCAN+rVV10": -4.78, "RPBE": -4.13, "rev-vdW-DF2": -4.4, "HSE06": -4.53}, "methods_on_its_sign": "they agree"}, {"reaction": "F(g) → F(surface)", "mean_from_the_starting_surface": {"r²SCAN+rVV10": -5.64, "RPBE": -5.11, "rev-vdW-DF2": -5.58, "HSE06": -5.3}, "methods_on_its_sign": "they agree"}, {"reaction": "HF(g) → F(surface) + 1/2 H₂(g)", "mean_from_the_starting_surface": {"r²SCAN+rVV10": -1.97, "RPBE": -1.43, "rev-vdW-DF2": -1.69, "HSE06": -1.62}, "methods_on_its_sign": "they agree"}], "taking_off_an_atom": {"about": "The energy to take one atom of the surface into the gas, alone or with ligands from within 5 Å. PET-MAD-S ranked up to 12 unlike atoms that have enough within that reach, mostly with only their own and the nearest others, and DFT relaxed what the easiest of those left behind. That had no further search, so each value is an upper bound on its reaction's energy in this cell. A lone atom was taken from a modified site. Bonds and moves are net changes, since a like atom can drop into the hole. Only these products were tried.", "from_this_surface": [{"leaves_as": "SiF(g)", "its_unpaired_electrons_in_r²SCAN+rVV10": 1, "energy_eV": {"r²SCAN+rVV10": 6.27, "RPBE": 4.68, "rev-vdW-DF2": 5.31, "HSE06": 5.81}, "methods_on_the_sign": "they agree", "bonds_cut": {"C–Si": 3}, "net_bonds_gained_by_the_rest": {"Si–Si": 1, "C–C": 2, "C–Si": -2}, "its_ligands": "It had 1 of its 1 ligand already.", "atoms_tried": 5, "largest_move_of_the_rest_Å": 2.34}], "from_the_starting_surface": [{"leaves_as": "Si(g)", "its_unpaired_electrons_in_r²SCAN+rVV10": 2, "energy_eV": {"r²SCAN+rVV10": 7.31, "RPBE": 6.17, "rev-vdW-DF2": 6.78, "HSE06": 7.17}, "methods_on_the_sign": "they agree", "bonds_cut": {"C–Si": 3}, "net_bonds_gained_by_the_rest": {"C–C": 2, "C–Si": -2}, "atoms_tried": 3, "largest_move_of_the_rest_Å": 2.42, "with_the_rest_in_its_lowest_known_form": {"about": "Another calculation reached a lower structure of the remaining atoms, by taking SiS off the surface with added S (1 in the cell). Getting there from this one may take several hops, which weren't calculated.", "energy_eV": {"r²SCAN+rVV10": 7.08, "RPBE": 5.91, "rev-vdW-DF2": 6.54, "HSE06": 6.98}}}]}, "the_modified_layer": {"about": "All in r²SCAN+rVV10, as means over each group. For the surface's own atoms, two numbers are the values before and after the modification. Bonds are judged by distance. A back bond joins two of the starting surface's atoms, other than H and terminal groups, and counts as broken once it's 25% longer or another atom has gone into it. ICOHP (more negative for a stronger covalent bond, and not a bond energy) and the bond order ICOBI come from our DFT code's own, still provisional projection, and compare only between bonds of the same elements. Bader's charges are left out where their basins are in doubt. Löwdin's depend on the projection, and show only trends.", "added_atoms": [{"atoms": "2 F, bonded to 1 Si", "height_over_those_Å": 1.3, "Bader_charge_e": -0.88, "Löwdin_charge_e": -0.47, "F–Si": {"length_Å": 1.595, "ICOHP_eV": -8.75, "ICOBI": 0.66}}], "lowest_and_highest_added_atom_over_the_starting_top_Å": [1.32, 1.32], "mean_distance_to_the_nearest_like_added_atom_Å": {"F": 5.23}, "the_surface's_atoms": [{"atoms": "2 Si, bonded to 1 F of the added atoms", "rise_Å": 0.25, "Bader_charge_e": [2.76, 3.07], "change_of_Löwdin_charge_e": 0.23, "size_of_the_Hirshfeld_moment_μB": [0, 0.06], "back_bonds_an_atom": {"before": 3.0, "kept": 3.0}, "kept_back_bonds": {"to": "C", "length_Å": [1.796, 1.85], "ICOHP_eV": [-8.46, -7.64], "ICOBI": [1.013, 0.826]}}], "broken_back_bonds_in_the_cell": 0, "the_cell's_net_and_summed_absolute_moments_μB": {"after": [2.0, 2.0]}}, "levels_eV": {"about": "The edges are the highest filled and lowest empty levels on the mesh, from the vacuum over the top face. The whole slab's are often states of its untreated back, so the upper half's take only levels with a third or more of their weight above about the starting slab's middle, and can jump by 1 eV or more as a level crosses that share. They are a thin slab's, which may be surface states, and aren't the bulk's ionisation energy or electron affinity.", "edges": {"r²SCAN+rVV10": {"before": {"whole_slab": [-5.64, -4.63], "upper_half": [-5.64, -4.63]}, "after": {"whole_slab": [-5.94, -5.15], "upper_half": [-5.94, -5.15]}}, "HSE06": {"before": {"whole_slab": [-5.95, -4.39], "upper_half": [-5.95, -4.39]}, "after": {"whole_slab": [-6.26, -4.88], "upper_half": [-6.26, -4.88]}}}, "rise_of_the_vacuum_level_over_the_held_atoms'_potential": {"r²SCAN+rVV10": 0.28, "RPBE": 0.35, "rev-vdW-DF2": 0.35, "HSE06": 0.28}}, "other_structures": {"others_that_r²SCAN+rVV10_relaxed_to_within_0.01_to_0.2_eV_a_cell": 0, "some_with_other_sites_or_bonds (which needn't be the next lowest)": [{"r²SCAN+rVV10_energy_above_this_one_eV_a_cell": 1.59, "added_atoms": "2 F bonded to 1 Si. Broken bonds of the surface's own: 1. New ones: 1."}]}, "structure": {"about": "Relaxed in r²SCAN+rVV10, in Cartesian Å, and without its 64 deepest atoms.", "cell": [[10.652, 0.0, 0.0], [0.0, 10.068, 0.0], [0.0, 0.0, 29.0]], "added": ["F 0.70 0.57 12.61", "F 9.95 5.60 12.61"], "others": ["Si 10.60 0.04 11.31", "Si 0.06 5.07 11.31", "C 5.33 8.21 11.28", "C 5.32 3.18 11.28", "C 1.75 5.70 11.20", "C 8.91 0.66 11.20", "C 7.06 5.72 11.18", "C 3.60 0.69 11.18", "C 10.56 3.25 11.15", "C 0.10 8.28 11.15", "Si 1.69 7.42 11.05", "Si 8.97 2.39 11.05", "Si 5.16 9.95 11.05", "Si 5.49 4.91 11.05", "Si 6.91 7.45 11.01", "Si 3.75 2.42 11.01", "Si 4.45 7.55 9.79", "Si 6.20 2.52 9.79", "Si 2.66 5.04 9.76", "Si 8.00 0.01 9.76", "Si 8.01 5.05 9.76", "Si 2.65 0.02 9.76", "C 9.77 5.66 9.75", "C 0.88 0.63 9.75", "C 4.42 5.67 9.74", "C 6.23 0.63 9.74", "Si 0.89 2.51 9.73", "Si 9.76 7.54 9.73", "C 8.01 8.20 9.73", "C 2.64 3.16 9.73", "C 2.69 8.20 9.72", "C 7.97 3.17 9.72", "Si 10.64 10.07 8.20", "Si 0.01 5.03 8.20", "C 5.32 8.17 8.19", "C 5.33 3.13 8.19", "C 0.01 8.17 8.18", "C 10.65 3.14 8.18", "C 1.79 5.65 8.18", "C 8.87 0.61 8.18", "C 7.12 5.65 8.18", "C 3.54 0.61 8.18", "Si 5.34 5.02 8.18", "Si 5.32 10.06 8.18", "Si 1.78 7.54 8.17", "Si 8.87 2.50 8.17", "Si 7.10 7.54 8.17", "Si 3.55 2.50 8.17"]}, "run_times": ["r²SCAN+rVV10 relaxation of the starting surface in our DFT code, with other functionals' single points (112 atoms): 855 s on 16 vCPUs (Intel Xeon).", "r²SCAN+rVV10 relaxations of a gas in our DFT code, with other functionals' single points, 6 runs (1 to 2 atoms): 29 to 1,851 s each on 8 vCPUs (AMD EPYC).", "relaxations with the treatment undone, on the learned potential PET-MAD-S (1.6): 20 s on 16 vCPUs (Intel Xeon 6975P-C).", "r²SCAN+rVV10 relaxations of the surfaces that products leave behind, in our DFT code, with other functionals' single points, 2 runs (111 to 112 atoms): 2,848 to 4,092 s each on 16 vCPUs (Intel Xeon).", "HSE06 single points in our DFT code, from r²SCAN+rVV10's states, 2 runs (112 atoms): 55 to 62 s each on one H100.", "basin hopping on the learned potentials PET-MAD-XS and PET-MAD-S (1.6), 2 runs (114 atoms): 908 to 1,049 s each on 16 vCPUs (Intel Xeon).", "r²SCAN+rVV10 relaxations of a coverage's candidates in our DFT code, with other functionals' single points, 2 runs (114 atoms): 3,646 to 8,091 s each on 16 vCPUs (AMD EPYC 9755, Intel Xeon).", "relaxations with a learned potential, and not DFT, 3 runs (114 atoms): 1 s each on one shared H100.", "a look for atoms to remove, on the learned potential PET-MAD-S (1.6): 52 s on 16 vCPUs (AMD EPYC)."]}